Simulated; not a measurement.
{"step": "Ni(PF3)* → Ni* + PF3*", "covered_by": "PF3*, 2 in the cell, or 1.9 a nm²", "face": "δ-Ni₂Si(100)", "about": "Part of a network of reactions for the thermal atomic layer deposition of Ni2Si on itself. The slab was cut from the crystal at rev-vdW-DF2's lattice (a = 5.016, b = 3.715, c = 7.040 Å), and is 6.9 Å thick, with its lowest 44% of atoms held and Ni outermost. In rev-vdW-DF2 it had the lowest surface energy, by only 1 to 3%, of 57 endings of 9 low-index faces that aren't polar, each in its smallest cell, at chemical potentials midway between those of the film's equilibria with its two neighbouring solids. In rev-vdW-DF2's tests of this slab with Cl, CO and an adatom, a finer k-mesh than the energies' moved an energy of adsorption by up to 0.007 eV (0.5%), a wider cell (where the site was the same) by 0.009 eV (0.7%), and more held layers by 0.07 eV (5.0%), where the percentages are of those energies' mean size. The film is taken to be this form of the crystal, though it may grow in another, or be amorphous.", "method": "Plane-wave PAW DFT in our DFT code. rev-vdW-DF2 made the structures and vibrations, from starts that learned potentials proposed, and r²SCAN+rVV10, optB88-vdW and RPBE are single points on those structures. optB88-vdW is close kin to rev-vdW-DF2, so their agreement shows little. RPBE has no dispersion, so it binds large fragments too weakly, to the slab and to each other. A star marks what is adsorbed. Energies are electronic, with no zero-point energy unless they say so. PET-MAD ran with D3 dispersion. The slab is Ni48Si24, with its lowest 32 atoms held, in a cell of 1.05 nm² by 22.5 Å, with a dipole correction. Its k-mesh is 2×2 shifted for structures and 3×3 for energies, which are extrapolated from a Gaussian smearing of 0.2 eV. Each energy had a search for lower electronic states. rev-vdW-DF2's also tested for a magnet, and the other methods have spin only where it found one. In a bond or a structure the slab's atoms are marked (s) and the layer's (l), and z is from the slab's highest atom under the layer alone. Atoms count as bonded within 1.22 times the sum of their covalent radii plus 0.1 Å, and hollows of different stacking aren't told apart. Wavenumbers are with the slab held still, so by the reduced mass the stretch of a bond to one of its atoms is too low, by up to about half where that atom is much the lighter. The layer is held still too, so the stretch of a heavy atom's bond to one of its light atoms can be several times too low. The layer's copies are spectators, and whatever the equation names is added to them. Every structure has that same count, which stay whole on the slab but are arranged anew, and its energy is taken against the layer alone, as its own search arranged it, which needn't be the lowest way. What is added can squeeze the spectators into the rest of a small cell, which can cost more than on a wide face at this coverage. Only a metal atom that is added, bare or in a complex, may bond to spectators, and not if one of its ligands is their like. Any other bond to one counts as another species, and so as another step. Whether such a layer would form, or last at a process's temperature, isn't tested here. Each reactant and product is at its lowest found, in a cell of its own with the whole layer.", "the_layer_alone_in_rev-vdW-DF2": {"copies_by_their_bonds": {"P to 1 Ni": 2}}, "search": "The learned potential PET-MAD began 18 scans and 40 guesses with the bonds half made, tried tops in 64 further arrangements of the spectators, and refined the lowest. DFT tried 1 of its lowest paths, and a lower one may exist. Moves between sites, of the spectators too, are taken to be faster than the step.", "known_errors": ["Against 15 barriers of small molecules on Ru, Rh, Ir and NiAl, derived from measurements (three are those of functionals that match molecular beams, one of them RPBE), the mean absolute error was 0.41 eV (46% of the mean size) in rev-vdW-DF2, 0.50 (55%) in r²SCAN+rVV10, 0.35 (39%) in optB88-vdW and 0.16 (18%) in RPBE. On average rev-vdW-DF2 put the 7 from the gas 0.56 eV (77%) too low, the 5 splittings on the surface 0.29 eV (31%) too low and the 3 recombinations 0.28 eV (22%) too high. In rev-vdW-DF2, 29 differences between them of over 0.2 eV (0.87 on average) were 58% off, and 86% had the right sign. So rev-vdW-DF2 missed our pass mark (0.2 eV and 25%, with differences under 50% off and 85% right in sign). RPBE met it. Trends between faces are barely tested. No measured case had a halogen, a precursor or a large ligand, or was on Mo or a silicide.", "In all 26 whole reactions that were checked against tabulated enthalpies (of metal halides, carbonyls and RuO₄), all four methods put the way from the gaseous precursor to the film too far uphill, by a mean 1.6 to 1.9 eV a molecule (47% to 57% of the mean size). Their spread doesn't show this error, and how it's shared among the steps is unknown.", "That check is of clean faces. Among spectators only two values were checked, water's binding among O on Ru and CO's barrier to burning among O on Rh (with 0.44 of a layer, against the measured 0.5), and the mean absolute error was 0.18 eV (20% of the mean size) in rev-vdW-DF2, 0.33 (37%) in r²SCAN+rVV10, 0.18 (21%) in optB88-vdW and 0.27 (30%) in RPBE. These are too few for a pass.", "A lower arrangement may exist. A fragment that is no step's reactant has seldom had such a start.", "Of 161 random states and tops on covered faces, a search twice as long from another seed found one lower by over 0.1 eV for 29 (18%), by 1.12 eV at most, and only a higher one for 25. It found one for 1 of the 2 that had none.", "In 14 random cases with no spin in the narrower cells, VASP's r²SCAN+rVV10 gave the saddles' heights over their two ends within 0.008 eV of this program's on average (1.0% of their mean size), and 0.04 eV at worst."], "outcome": "The top is a saddle that was converged on DFT's forces, with a negative curvature along its mode. DFT relaxations from its two sides gave the structures before and after it. Those could stop at 0.05 eV/Å, so either may be a shelf and no true minimum.", "top_above_the_reactants_eV": {"covered": {"rev-vdW-DF2": 0.87, "r²SCAN+rVV10": 0.83, "optB88-vdW": 0.91, "RPBE": 1.02, "range": "0.19 eV, 21% of their mean size (0.08 eV without RPBE)"}, "clean": {"rev-vdW-DF2": 0.66, "r²SCAN+rVV10": 0.66, "optB88-vdW": 0.73, "RPBE": 0.79}}, "top_above_the_products_eV": {"covered": {"rev-vdW-DF2": 0.85, "r²SCAN+rVV10": 0.84, "optB88-vdW": 0.89, "RPBE": 0.91, "range": "0.07 eV, 8% of their mean size (0.05 eV without RPBE)"}, "clean": {"rev-vdW-DF2": 0.66, "r²SCAN+rVV10": 0.66, "optB88-vdW": 0.73, "RPBE": 0.79}}, "reaction_energy_eV": {"covered": {"rev-vdW-DF2": 0.02, "r²SCAN+rVV10": -0.01, "optB88-vdW": 0.02, "RPBE": 0.11, "range": "0.12 eV, of values near zero (0.03 eV without RPBE)", "signs": "too near zero to tell"}, "clean": {"rev-vdW-DF2": 0.0, "r²SCAN+rVV10": 0.0, "optB88-vdW": 0.0, "RPBE": 0.0}}, "rise_of_the_top_from_the_clean_face_eV": {"rev-vdW-DF2": 0.22, "r²SCAN+rVV10": 0.15, "optB88-vdW": 0.18, "RPBE": 0.36, "range": "0.21 eV, 92% of their mean size (0.07 eV without RPBE)", "signs": "agree"}, "rates": {"about": "By transition-state theory, at kT/h over the highest in free energy of the top and the two sides, with no tunnelling, diffusion or count of equivalent paths. Where two fragments meet, a constant is per site, and is to be multiplied by both coverages. The adsorbate's atoms vibrate harmonically on a rigid slab, with imaginary modes and those under 50 cm⁻¹ raised to that, which understates the entropy of what is loosely bound. They leave out the layer's own vibrations and the entropy of its arrangements.", "°C": [200, 300, 400], "forward": {"rev-vdW-DF2_zero_point_change_to_the_top_eV": -0.02, "rev-vdW-DF2_prefactor_over_the_top_at_300_°C_per_s": "3.6e+12", "log10_rate_constant_per_s": {"rev-vdW-DF2": [3.5, 5.1, 6.2], "r²SCAN+rVV10": [3.9, 5.4, 6.5], "optB88-vdW": [3.1, 4.8, 5.9], "RPBE": [1.9, 3.8, 5.1], "range": [2.0, 1.6, 1.4], "range_without_RPBE": [0.8, 0.6, 0.6]}}, "backward": {"rev-vdW-DF2_zero_point_change_to_the_top_eV": -0.02, "rev-vdW-DF2_prefactor_over_the_top_at_300_°C_per_s": "4.5e+12", "log10_rate_constant_per_s": {"rev-vdW-DF2": [3.8, 5.4, 6.5], "r²SCAN+rVV10": [3.8, 5.4, 6.5], "optB88-vdW": [3.3, 5.0, 6.1], "RPBE": [3.1, 4.8, 6.0], "range": [0.7, 0.6, 0.5], "range_without_RPBE": [0.5, 0.4, 0.4]}}}, "in_rev-vdW-DF2": {"apart": {"Ni(PF3)*": "Ni to 4 Ni and 3 Si", "Ni*": "Ni to 4 Ni and 3 Si", "PF3*": "P to 1 Ni"}, "along_the_path": {"before": {"eV_against_the_top_on_the_structures_mesh": -0.79, "parting_Ni1–P3_Å": 2.08, "bonded": "Ni to 4 Ni and 3 Si"}, "top": {"eV_against_the_top_on_the_structures_mesh": 0.0, "parting_Ni1–P3_Å": 2.16, "bonded": "Ni to 3 Ni and 2 Si; P to 1 Ni"}, "after": {"eV_against_the_top_on_the_structures_mesh": -0.79, "parting_Ni1–P3_Å": 4.3, "bonded": "Ni to 4 Ni and 3 Si; P to 1 Ni"}}, "at_the_top": {"bonds_to_the_slab_Å": {"Ni1–Si(s)": [2.26, 2.42], "Ni1–Ni(s)": [2.41, 2.44, 2.72], "P3–Ni(s)": [2.43]}, "own_bonds_Å": {"Ni1–P3": 2.16, "F2–P3": 1.58, "P3–F4": 1.58, "P3–F5": 1.6}, "bader_charge_e": -0.12, "bader_charges_e": {"Ni1": -0.04, "F2": -0.8, "P3": 2.28, "F4": -0.79, "F5": -0.78}, "work_function_eV": {"the_layer_alone": 5.33, "with_it": 5.51}, "wavenumbers_cm-1": "88i 43 61 69 98 132 177 211 250 309 351 471 757 793 818", "to_the_nearest_spectators_Å": ["Ni1–P(l) 3.45", "F5–F(l) 4.01"], "structure_Å": "Ni1 0.00 0.00 0.58; F2 -2.03 1.97 2.27; P3 -0.56 1.40 2.13; F4 0.22 2.51 2.95; F5 -0.65 0.37 3.35; Ni(s) 0.81 0.55 -1.62; Si(s) 1.19 -1.66 -0.71; Si(s) -1.54 0.84 -0.84; Ni(s) 2.67 -0.01 0.04; Ni(s) 0.04 2.37 -0.02; P(l) 3.11 0.28 2.06; F(l) -3.70 -2.20 2.94"}}, "notes": ["On the clean face, the Ni–P distance is already 3.00 Å in the minimum before the saddle, which is past what counts as a bond."], "run_times": ["a search for a fragment's layers with the learned potential PET-MAD (120 atoms): 4,139 s on 16 vCPUs (AMD EPYC).", "anneals by molecular dynamics, and relaxations with a learned potential, and not DFT (80 atoms): 121 s on one shared H100.", "relaxations with a learned potential, and not DFT (80 atoms): 2 s on one shared H100.", "rev-vdW-DF2 relaxation of a slab in our DFT code, 5 runs (80 atoms): 79 to 197 s each on 16 vCPUs (AMD EPYC).", "rev-vdW-DF2 single point on a slab in our DFT code, with a search for lower electronic states, 3 runs (80 to 85 atoms): 21 to 604 s each on 16 vCPUs (AMD EPYC, Intel Xeon).", "a search for a fragment's poses with the learned potential PET-MAD (77 atoms): 600 s on 16 vCPUs (AMD EPYC).", "a search for a step's saddles with the learned potential PET-MAD, 2 runs (77 to 85 atoms): 1,424 to 2,622 s each on 16 vCPUs (AMD EPYC).", "a search for a fragment's poses among spectators with the learned potential PET-MAD (85 atoms): 344 s on 16 vCPUs (Intel Xeon).", "rev-vdW-DF2 search for a saddle and its ends in our DFT code, with the learned potential PET-MAD choosing the steps, 3 runs (85 atoms): 410 to 4,052 s each on 16 vCPUs (AMD EPYC, Intel Xeon).", "r²SCAN+rVV10 single point on a slab in our DFT code, with a search for lower electronic states, 2 runs (80 to 85 atoms): 223 to 320 s each on 16 vCPUs (AMD EPYC, Intel Xeon).", "optB88-vdW single point on a slab in our DFT code, with a search for lower electronic states, 2 runs (80 to 85 atoms): 81 to 82 s each on 16 vCPUs (AMD EPYC, Intel Xeon).", "RPBE single point on a slab in our DFT code, with a search for lower electronic states, 2 runs (80 to 85 atoms): 36 to 52 s each on 16 vCPUs (AMD EPYC).", "rev-vdW-DF2 force constants of an adsorbate by finite differences in our DFT code (85 atoms): 1,014 s on 16 vCPUs (Intel Xeon)."]}